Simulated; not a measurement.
{"formula": "ZnScGaO4", "space_group": "R3m", "property": "Seebeck coefficient against doping and temperature", "of": {"carriers": "electrons"}, "method": {"name": "Boltzmann equation at a constant relaxation time, on r²SCAN's bands with spin–orbit coupling", "program": "The DFT code and BoltzTraP2 26.3.1", "known_error": "In our only tests with gaps over 1 eV in r²SCAN, on three oxides and TiCoSb, whose gaps reach 2.2 eV, it fell short of all 14 measured coefficients, typically by a third. Our checks add no k-points between the lines that a note describes, so a value can occasionally be off by several times what they show, above all where many bands cross near an edge, as in a supercell."}, "notes": ["Each mass is that of one parabolic band with as many electrons and the same conductivity or Seebeck coefficient.", "The values without an axis are for grains of all orientations side by side.", "While one sign of carrier conducts, the coefficient depends on how the relaxation time changes with energy, and not on its length. The second set of values has scattering in proportion to the density of states, which in doped crystals missed measurements by more, nearly always falling short, and sometimes had the wrong sign.", "The highest power factor is sought among the dopings of 10¹⁷ to 10²¹ per cm³ that give the coefficient the carriers' own sign, and leave the Fermi level within 0.5 eV of the gap.", "Doping only moves the Fermi level in the static crystal's bands, which is crude at 10²¹ per cm³. Phonon drag and polarons are left out, and whether the crystal can be so doped or so heated isn't calculated.", "The remaining notes are on the crystal's structure and ground state.", "The gap in r²SCAN is typically 20 to 30% too narrow, by our tests."], "caution": "Some of these results are doubtful; see the notes after them.", "values": {"net_doping_per_cm3": [1e+18, 1e+19, 1e+20, 1e+21], "seebeck_coefficient_microvolt_per_K": {"300 K": [-364, -178, -52, null], "600 K": [-455, -261, -99, null], "900 K": [-509, -314, -137, null]}, "seebeck_coefficient_with_scattering_by_density_of_states_microvolt_per_K": {"300 K": [-318, -137, -29, null], "600 K": [-404, -212, -60, null], "900 K": [-455, -260, -89, null]}, "seebeck_coefficient_by_axis_microvolt_per_K": {"a": {"300 K": [-364, -178, -53, null], "600 K": [-456, -263, -101, null], "900 K": [-513, -317, -142, null]}, "c": {"300 K": [-362, -176, -50, null], "600 K": [-451, -257, -93, null], "900 K": [-502, -306, -126, null]}}, "conductivity_over_relaxation_time_1e18_per_ohm_m_s": {"300 K": [0.075, 0.74, 6.7, null], "600 K": [0.071, 0.71, 6.5, null], "900 K": [0.068, 0.67, 6.3, null]}, "conductivity_over_relaxation_time_by_axis_1e18_per_ohm_m_s": {"a": {"300 K": [0.077, 0.76, 7.0, null], "600 K": [0.074, 0.73, 6.9, null], "900 K": [0.071, 0.71, 6.7, null]}, "c": {"300 K": [0.071, 0.7, 6.1, null], "600 K": [0.066, 0.65, 5.8, null], "900 K": [0.061, 0.61, 5.4, null]}}, "fermi_level_above_the_conduction_band_bottom_eV": {"300 K": [-0.04, 0.03, 0.2, null], "600 K": [-0.14, -0.02, 0.19, null], "900 K": [-0.27, -0.08, 0.17, null]}, "conductivity_mass_in_electron_masses": {"300 K": [0.38, 0.38, 0.42, null], "600 K": [0.39, 0.4, 0.43, null], "900 K": [0.42, 0.42, 0.45, null]}, "seebeck_mass_in_electron_masses": {"300 K": [0.36, 0.37, 0.38, null], "600 K": [0.37, 0.37, 0.38, null], "900 K": [0.38, 0.38, 0.39, null]}, "highest_power_factor_over_relaxation_time_1e10_W_per_m_K2_s": {"300 K": 2.5, "600 K": 6.7, "900 K": 12}, "doping_at_that_power_factor_per_cm3": {"300 K": 2e+19, "600 K": 5e+19, "900 K": 1e+20}, "seebeck_coefficient_at_that_power_factor_microvolt_per_K": {"300 K": -132, "600 K": -138, "900 K": -140}, "gap_of_these_bands_eV": 2.92}, "structure": {"cell": {"a": 3.271, "c": 25.517}, "sites": [["Zn", "3a", 0, 0, 0], ["Sc", "3a", 0, 0, 0.2169], ["Ga", "3a", 0, 0, 0.4347], ["O", "3a", 0, 0, 0.102], ["O", "3a", 0, 0, 0.3575], ["O", "3a", 0, 0, 0.5113], ["O", "3a", 0, 0, 0.9234]], "relaxed_in": "r²SCAN", "starting_structure": "a calculated one, made by putting other elements into a structure from the Materials Project or the Crystallography Open Database and relaxing it with the learned potential PET-OMat"}, "ground_state": {"method": "r²SCAN", "program": "dft", "energy_above_hull_meV_per_atom": 36, "magnetic_order": "none"}, "notes_on_the_results": {"notes": ["The bands have a gap of 2.92 eV, against a gap of 2.94 eV without spin–orbit coupling.", "Within 0.3 eV of their bottom, the conduction bands have minima at Γ (one valley).", "The sums count the calculated bands' states within 1.2 eV of the band edges, with BoltzTraP2's limit on the Fermi function's argument (fd._FD_XMAX) set to 60. For the second set, our script finds the mean squared velocity at each energy in bins of 0.005 meV, on up to eight randomly shifted k-meshes.", "BoltzTraP2 interpolated the bands from 611 k-points that symmetry leaves distinct, and misses further points near the edges by about 1 meV. The crystal's lattice planes lie up to 8.5 Å apart, so each k-point near a band edge was put on a line of 16 across the zone, at right angles to those planes. As a check, the sums were repeated with lines of half as many, and with a Fourier series that is smoother from one line to the next, each time with other random shifts. That changes the given tables of Seebeck coefficients and conductivities by 1% or less, with a coefficient's size taken as at least 86 μV/K and at most 500.", "A null Seebeck coefficient at one doping is where the Fermi level would lie over 0.5 eV beyond the gap, which wasn't calculated."]}, "run_times": {"this_property": ["r²SCAN+SOC single point with band energies (7 atoms, 121 k-points, bands at 66 k-points): 6 s on 16 vCPUs (AMD EPYC).", "r²SCAN+SOC single point with band energies, 2 runs (7 atoms, 121 k-points): 12 s (bands at 12 k-points) and 15 s (bands at 41 k-points) on 4 vCPUs (Intel Xeon).", "r²SCAN+SOC single point with band energies, 3 runs (7 atoms, 121 k-points): from 29 s (bands at 173 k-points) to 33 s (bands at 172 k-points) on 4 vCPUs (Intel Xeon), summing to 91 s.", "BoltzTraP2, band interpolation and Boltzmann transport, 3 runs (7 atoms, 12 bands): from 31 s to 48 s (both of those: 611 irreducible k-points) on 4 vCPUs (AMD EPYC), summing to 1.9 min.", "BoltzTraP2, band interpolation and search for valleys (7 atoms, 12 bands, 99 irreducible k-points): 7 s on 4 vCPUs (AMD EPYC).", "Together these used 17 vCPU-minutes."]}}